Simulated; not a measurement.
{"formula": "TaN", "space_group": "Fm-3m", "property": "optical response and colour of a metal", "method": {"name": "r²SCAN", "program": "dft", "known_error": "In our tests on 21 metals, its reflectance near 633 nm missed the measured one by 4 percentage points in the median, but by 19 to 28 in copper, TiN and AuAl₂, and in an earlier test by 38 in VN."}, "notes": ["The spectrum is that of independent particles, without local fields or spin–orbit coupling. The free electrons' damping isn't calculated, but taken as 0.1 eV. The transitions between bands are smeared by 0.1 eV, and their lifetimes, which would smooth peaks and dips, are left out.", "A reflectance is a flat surface's at normal incidence, and the colour is that of its mirror reflection in daylight. They and ε are means over polarisations. The film is free-standing and has that mean ε, and the sunlight is AM1.5G. The sphere is far smaller than the wavelength, and a value for a range is a mean over photon energy.", "The lowest plasmon is taken as the first energy at which ε₁ rises through zero with an ε₂ under 2, or under 5 if that zero is sharp. The strongest peak of energy loss can lie far higher. Over 8 eV ε₁ often grazes zero, so the plasmon can be many eV wide, and another zero could have counted. Its energy hasn't been tested against measurement."], "structure": {"cell": {"a": 4.396}, "sites": [["Ta", "4a", 0, 0, 0], ["N", "4b", 0.5, 0.5, 0.5]], "relaxed_in": "r²SCAN", "starting_structure": "a calculated one from the Materials Project"}, "values": {"unscreened_plasma_energy_of_free_electrons_eV": 10.99, "lowest_plasmon_eV": 17.7, "interband_onset_eV": null, "reflectance_percent": {"450 nm": 91, "550 nm": 90, "633 nm": 93, "650 nm": 94}, "permittivity_at_633_nm": {"ε1": -30, "ε2": 6.1}, "interband_ε2": {"0.5 eV": 66, "0.75 eV": 18, "1 eV": 9.0, "1.25 eV": 6.2, "1.5 eV": 5.2, "2 eV": 4.5, "3 eV": 1.8, "5 eV": 3.4}, "plasmonic_quality_−ε1/ε2_at_633_nm": 4.9, "colour_CIELAB": {"L*": 96, "a*": 2, "b*": 0, "C*": 2}, "sunlight_absorbed_by_an_opaque_piece_percent": 7, "daylight_through_a_10_nm_film_percent": 27, "absorption_of_a_small_sphere_in_water_um2_per_um3": {"400 to 700 nm": 6.1, "700 to 1350 nm": 0.42}, "mean_interband_ε2_from_800_to_2500_nm": 15}, "ground_state": {"method": "r²SCAN", "program": "dft", "energy_above_hull_meV_per_atom": 397, "magnetic_order": "none"}, "notes_on_the_results": {"notes": ["The mean ε₁ first rises through zero at 4.35 eV, but with an ε₂ of 2.6 that is too damped to count as a plasmon. With such a loss a zero counts only if its width is under a fifth of its energy, and this one's is 1.22 eV. The lowest zero that is sharp, or has little loss, is the plasmon at 17.70 eV.", "The mean ε₂ of the transitions between bands is already over 1 at 0.3 eV, the lowest energy that is looked at, so no onset is given. A clear window, in which it stays under 1 just above the plasmon, is looked for only where the plasmon lies under 5 eV.", "Between 0.5 and 5 eV, a small sphere of it in water absorbs with its most prominent peak at 3.75 eV, where its cross-section for each volume is 194 μm² per μm³ and ε is −3.4 + 2.1i. The sphere's plasmon needs ε₁ near −3.5 and a small ε₂.", "The remaining notes are on the crystal's structure and ground state.", "The crystal lies 397 meV per atom above another structure of this formula, a measured one (COD 2106407) in space group P-62m."]}, "run_times": {"this_property": ["r²SCAN single point with independent-particle optics (2 atoms, 14×14×14 k-mesh, 13 empty bands): 14 s on 4 vCPUs (AMD EPYC)."]}}